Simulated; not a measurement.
{"formula": "C14H11ErN2O11", "space_group": "P-1", "property": "orbital make-up of the electronic states", "method": {"name": "r²SCAN+rVV10, with Löwdin's projections of the states", "program": "our DFT code", "known_error": "In our tests on 61 crystals, our DFT code and VASP agreed within 0.05 eV on a centre and 1 point on a share nine times in ten, but another choice of orbitals often changes a share by 10 to 60% of itself, and typically moves a centre by 0.1 eV, or by 0.3 for an early metal's d and 0.7 for a metal's p."}, "notes": ["Our DFT code projects the states on free atoms' orbitals, made orthogonal by Löwdin's method, and our own script averages over energy, so counts and shares are approximate.", "A shell's centre is the mean energy of the middle 80% of its filled states, over all its element's atoms, and its marks are the means around their 10% and 90% points. Its count includes its share of the bonds, so a formally empty shell has one too.", "Energies are from the valence-band top, and states are counted down to −12 eV. A shell may have gaps between its marks, so its centre is a mean and needn't be a level. Weight in a distant band can pull a mark far out, and the centre too.", "The shares of the highest filled and the lowest empty state are means over any states that are degenerate with them. Those within 0.3 eV can differ, since a flatter band nearby can outweigh that state.", "The rest of the states lies in shells that aren't named, such as most elements' outer s, or in no orbital, as between the atoms. Most metals' empty p shells aren't projected on, so their neighbours' counts and shares take in part of that weight.", "The d shell of Er is wide enough to take in part of the neighbours' states, so its weight in the filled states can be too high.", "The remaining notes are on the crystal's structure and ground state.", "Er is calculated as trivalent, with its 4f electrons held in the core, so their moment and levels are left out. Its PAW file is pslibrary's, regenerated with an added f projector that was set by agreement with VASP.", "The gap in r²SCAN+rVV10 is usually too narrow, but the 4f levels that are left out, above all Pr's and Tb's, can really lie inside a wide gap, and make the real one narrower still."], "caution": "Some of these results are doubtful; see the notes after them.", "values": {"filled_shells": {"N 2p": {"electrons_per_atom": 3.5, "centre_eV": -3.73, "lower_mark_eV": -9.2, "upper_mark_eV": -0.8}, "H 1s": {"electrons_per_atom": 0.5, "centre_eV": -6.13, "lower_mark_eV": -9.3, "upper_mark_eV": -3.3}, "Er 5d": {"electrons_per_atom": 1.2, "centre_eV": -3.27, "lower_mark_eV": -7.1, "upper_mark_eV": -0.7}, "C 2p": {"electrons_per_atom": 2.5, "centre_eV": -5.04, "lower_mark_eV": -10.0, "upper_mark_eV": -0.9}, "O 2p": {"electrons_per_atom": 4.8, "centre_eV": -3.07, "lower_mark_eV": -7.1, "upper_mark_eV": -0.4}}, "shares_within_0.3_eV_of_the_valence_band_top_percent": {"O 2p": 65, "C 2p": 27, "N 2p": 4, "Er 5d": 1, "the rest": 3}, "shares_within_0.3_eV_of_the_conduction_band_bottom_percent": {"C 2p": 78, "O 2p": 12, "N 2p": 5, "Er 5d": 1, "the rest": 3}, "shares_of_the_highest_filled_state_percent": {"O 2p": 76, "C 2p": 13, "N 2p": 6, "Er 5d": 1, "the rest": 4}, "shares_of_the_lowest_empty_state_percent": {"C 2p": 79, "O 2p": 14, "N 2p": 2, "Er 5d": 1, "the rest": 3}}, "structure": {"cell": {"a": 9.093, "b": 9.064, "c": 9.108, "alpha": 87.72, "beta": 86.6, "gamma": 86.47}, "sites": [["N", "2i", 0.124, 0.3664, 0.2689], ["N", "2i", 0.1694, 0.6236, 0.1486], ["H", "2i", 0.0226, 0.9409, 0.5874], ["H", "2i", 0.1019, 0.0378, 0.8145], ["H", "2i", 0.1587, 0.99, 0.0784], ["H", "2i", 0.2508, 0.8041, 0.6745], ["H", "2i", 0.3011, 0.1967, 0.9474], ["H", "2i", 0.329, 0.4858, 0.4616], ["H", "2i", 0.399, 0.1277, 0.0634], ["H", "2i", 0.4084, 0.1807, 0.6707], ["H", "2i", 0.3955, 0.635, 0.4001], ["H", "2i", 0.3911, 0.899, 0.4361], ["H", "2i", 0.5061, 0.8031, 0.5334], ["Er", "2i", 0.368, 0.4187, 0.1489], ["C", "2i", 0.0012, 0.4487, 0.2393], ["C", "2i", 0.0181, 0.8326, 0.6404], ["C", "2i", 0.0239, 0.1323, 0.8267], ["C", "2i", 0.0311, 0.6052, 0.2008], ["C", "2i", 0.0684, 0.2712, 0.7792], ["C", "2i", 0.1158, 0.2303, 0.3286], ["C", "2i", 0.1181, 0.8838, 0.114], ["C", "2i", 0.137, 0.6141, 0.7499], ["C", "2i", 0.1445, 0.7557, 0.6859], ["C", "2i", 0.2118, 0.7575, 0.1059], ["C", "2i", 0.2135, 0.2781, 0.6955], ["C", "2i", 0.261, 0.1522, 0.3644], ["C", "2i", 0.2735, 0.5467, 0.8174], ["C", "2i", 0.3666, 0.7635, 0.0393], ["O", "2i", 0.2321, 0.364, 0.5905], ["O", "2i", 0.2552, 0.4539, 0.9225], ["O", "2i", 0.2574, 0.0308, 0.4329], ["O", "2i", 0.3065, 0.1887, 0.0537], ["O", "2i", 0.3137, 0.1786, 0.7406], ["O", "2i", 0.3579, 0.5417, 0.3724], ["O", "2i", 0.3764, 0.2198, 0.3247], ["O", "2i", 0.3943, 0.5949, 0.7697], ["O", "2i", 0.4027, 0.8785, 0.9738], ["O", "2i", 0.4487, 0.6428, 0.0518], ["O", "2i", 0.4616, 0.8103, 0.4365]], "relaxed_in": "r²SCAN+rVV10", "starting_structure": "a measured one from the Crystallography Open Database"}, "ground_state": {"method": "r²SCAN+rVV10", "program": "our DFT code", "energy_above_hull_meV_per_atom": 158, "magnetic_order_without_4f_moments": "none"}, "notes_on_the_results": {"notes": ["What a shell has below the lowest energy that is counted, as in the 2s bands of N, O and F, is left out, so its count can be short. That limit may run through a band here, so the marks and centres of C 2p may depend on it.", "The remaining notes are on the crystal's structure and ground state.", "Its volume ends 6% smaller than in the measured structure from which it began. The calculation leaves out thermal and zero-point expansion."]}, "run_times": {"this_property": ["Our DFT code, r²SCAN+rVV10 single point with density of states (78 atoms, 3×3×3 k-mesh, 6×6×6 k-mesh for the density of states): 4.5 min on 16 vCPUs (AMD EPYC)."]}}